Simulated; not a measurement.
{"formula": "NbCoRuIr", "space_group": "Pmmm", "property": "magnetic ground state among collinear orders", "method": {"name": "r²SCAN", "program": "dft", "known_error": "On metals of V to Ni other than oxides and halides in our tests, it told rightly whether a magnet has a net moment or is an antiferromagnet in 82 of 96, made strong magnets' net moments 14% too large on average, and gave moments to 13 of 22 that have no magnetic order. Its competing phases and elements may have used any of our builds. Put on one zero, their energies agreed within 0.13 meV per atom in nine of ten, but about one magnetic run in fifty ended in another state."}, "notes": ["The moments are spins alone, and a site's is that within a sphere whose radius is about 0.4 of its atom's shortest bond.", "The values with spin–orbit coupling rest on a further run, with no atom moved and the spins started along c. All the others leave it out.", "r²SCAN puts the magnetic metals Cr, Fe and Co too low in energy beside many of their compounds, so one that has been made can seem unstable, most of all where that element is among its competing phases.", "Plain r²SCAN's moments in the antiferromagnetic metals that we tested were about right where the measured ones are large, but 1 to 2 μB too high where those are about 2 μB or less. Plain r²SCAN also gives moments, small or large, to many metals that have no magnetic order."], "caution": "Some of these results are doubtful; see the notes after them.", "values": {"magnetic_order": "antiferromagnetic", "kind_of_order_is_decided_in_this_method": true, "net_moment_μB_per_formula_unit": 0.0, "site_moments_μB": {"Co": [1.38, -1.38], "Ru": [0.12, -0.12]}, "with_spin_orbit": {"sizes_of_spin_moments_μB": {"Co": 1.37}}, "without_it_on_the_same_k_points": {"sizes_of_spin_moments_μB": {"Co": 1.39}}, "list_of_orders": [{"order": "the ground state's order (spins opposed in none of the Co–Co pairs at 3.76 Å, all at 3.81 Å and none at 3.86 Å)", "energy_meV_per_magnetic_atom": -56}, {"order": "spins opposed in none of the Co–Co pairs at 3.76 Å, none at 3.81 Å and all at 3.86 Å", "energy_meV_per_magnetic_atom": -48}, {"order": "spins opposed in none of the Co–Co pairs at 3.76 Å, all at 3.81 Å and all at 3.86 Å", "energy_meV_per_magnetic_atom": -44}, {"order": "spins opposed in all of the Co–Co pairs at 3.76 Å, none at 3.81 Å and all at 3.86 Å", "energy_meV_per_magnetic_atom": -14.9}, {"order": "parallel spins (0.8 μB on Co)", "energy_meV_per_magnetic_atom": 0}]}, "structure": {"cell": {"a": 3.733, "b": 3.856, "c": 3.873}, "sites": [["Nb", "1a", 0, 0, 0], ["Co", "1g", 0, 0.5, 0.5], ["Ru", "1f", 0.5, 0.5, 0], ["Ir", "1d", 0.5, 0, 0.5]], "relaxed_in": "r²SCAN", "starting_structure": "a calculated one from the Alexandria database"}, "ground_state": {"method": "r²SCAN", "program": "dft", "energy_above_hull_meV_per_atom": 55}, "notes_on_the_results": {"notes": ["By their coarse meshes of k-points, the list's energies can be several meV off.", "Spins are parallel out to 3.73 Å, and opposed in all of the Co–Co pairs at 3.86 Å and in none at 3.87 Å. The spins form alternating (010) layers, 3.9 Å apart.", "This is the lowest state found from ten collinear starts. The list's distances and energies, per Co, are from rougher runs with fewer k-points, on the structure relaxed from parallel spins. With the two compared states relaxed and with the full k-points, this state lies 64 meV per Co below parallel spins. The list leaves out further states, from −3.1 up."]}}